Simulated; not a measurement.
{"formula": "Sc8CTe3Se3", "space_group": "R-3m", "property": "Bader charges", "method": {"name": "r²SCAN, with Bader's analysis of the density", "program": "our DFT code", "known_error": "In our tests on over 100 crystals, our DFT code's and VASP's mean charges of an element differed by 0.01 e in the median, and by about 0.3 e at most, in perchlorates, where our DFT code's match a calculation with all the electrons."}, "notes": ["Sites are numbered by element in the order of the structure's list, and are given only where an element's atoms differ by 0.05 e or more.", "A Bader charge is not an oxidation state: in a salt it's usually smaller, and in an alloy it also counts how the atoms share the space.", "Our own script averages the atoms' charges, and gives any maximum of the density on a bond between two like atoms of a non-metal or metalloid to those atoms.", "Electrons between the atoms, as in an electride, count as an atom's unless the density has a maximum there.", "The values leave out spin–orbit coupling."], "values": {"mean_charges_e": {"Sc": 1.52, "C": -2.6, "Te": -1.48, "Se": -1.69}, "charges_of_unlike_sites_e": {"Sc1": 1.59, "Sc2": 1.49}, "mean_basin_volumes_Å3": {"Sc": 13.1, "C": 19.9, "Te": 41.7, "Se": 33.4}}, "structure": {"cell": {"a": 7.783, "c": 20.006}, "sites": [["Sc", "6c", 0, 0, 0.264], ["Sc", "18h", 0.1404, 0.8596, 0.0628], ["C", "3a", 0, 0, 0], ["Te", "9d", 0.5, 0, 0.5], ["Se", "9e", 0.5, 0, 0]], "relaxed_in": "r²SCAN", "starting_structure": "a calculated one from the Alexandria database"}, "ground_state": {"method": "r²SCAN", "program": "our DFT code", "energy_above_hull_meV_per_atom": 80, "magnetic_order": "none"}, "run_times": {"this_property": ["Our DFT code, r²SCAN single point with Bader charges (15 atoms, 320 k-points): 28 s on 16 vCPUs (Intel Xeon)."]}}